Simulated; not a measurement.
{"formula": "CaBi2O4", "space_group": "C2/c", "property": "point defect", "of": {"defect": "Bi on Ca's site", "site": ["Ca", "8f", 0.2066, 0.2129, 0.3365]}, "method": {"name": "r²SCAN supercell at one k-point, searched from several starting structures in PBEsol, corrected for its size, and set against HSE06's band edges", "program": "VASP 6.6.1, with our DFT code for the band edges and the permittivity, and pydefect 0.10.1 for the correction", "known_error": "This sort of defect wasn't checked systematically, but donors' levels deeper than 0.1 eV were 0.4 eV from measured ones on average, and anion vacancies' 0.6 eV; formation energies were 0.5 eV off for Schottky and Frenkel pairs, nearly all in halides, and a like calculation of neutral oxygen vacancies was 0.8 eV off."}, "notes": ["Only the nearest neighbours are listed, so longer bonds may be left out. In such a compound of Bi, HSE06's gap may be too wide as well as too narrow, and the levels' depths err with it. The edges' error also passes into the formation energies of charged states, and of those with a shallow or localised carrier.", "The remaining notes are on the crystal's structure and ground state.", "With spin–orbit coupling a gap in r²SCAN is usually too narrow, so it needn't be nearer the real one than the gap without."], "caution": "Some of these results are doubtful; see the notes after them.", "structure": {"cell": {"a": 16.814, "b": 11.64, "c": 12.342, "beta": 125.02}, "sites": [["Ca", "8f", 0.0469, 0.1007, 0.4188], ["Ca", "8f", 0.2066, 0.2129, 0.3365], ["Bi", "8f", 0.0624, 0.4065, 0.4395], ["Bi", "8f", 0.0844, 0.26, 0.9888], ["Bi", "8f", 0.1472, 0.0976, 0.7683], ["Bi", "8f", 0.1911, 0.4618, 0.7844], ["O", "8f", 0.004, 0.1069, 0.9242], ["O", "8f", 0.0597, 0.3657, 0.6054], ["O", "8f", 0.0644, 0.2834, 0.1392], ["O", "8f", 0.1019, 0.062, 0.2844], ["O", "8f", 0.1452, 0.2722, 0.4532], ["O", "8f", 0.1873, 0.0826, 0.6356], ["O", "8f", 0.2002, 0.4899, 0.6216], ["O", "8f", 0.2239, 0.1844, 0.1595]], "relaxed_in": "r²SCAN", "starting_structure": "a calculated one from the Materials Project"}, "values": {"host_band_gap_eV": 3.67, "stable_charges": [1], "further_charges_may_be_stable": true, "transition_levels": [], "formation_energy_with_fermi_level_at_valence_band_top_eV": {"+1": -2.31}, "formation_energy_with_fermi_level_in_mid_gap_eV": -0.48, "growth_for_these_energies": {"favours_the_defect": "most", "chemical_potentials_from_elements_at_0_K_eV": {"Bi": 0.0, "Ca": -4.57}, "in_equilibrium_with": ["elemental Bi", "solid Bi₂O₃ from the Materials Project"]}, "opposite_growth": {"chemical_potentials_from_elements_at_0_K_eV": {"Bi": -1.69, "Ca": -5.34}, "in_equilibrium_with": ["O₂ gas at 1000 K and 1 bar", "solid CaO from the Materials Project"], "adds_to_formation_energy_eV": 0.92}}, "ground_state": {"method": "r²SCAN", "program": "our DFT code", "energy_above_hull_meV_per_atom": 0, "magnetic_order": "none"}, "notes_on_the_results": {"notes": ["Charges from +3 to +1 were calculated, in a supercell of 56 atoms whose images lie 10.2 Å apart. There, at one mean-value k-point, away from Γ, VASP relaxed ten defect structures with PBEsol, and then, with r²SCAN, the best at each charge that the defect held. A relaxation stops, often at its first step in the second functional, once it is predicted to gain under 4 meV more in the first or 8 meV in the second, and that gain is counted. One that runs out of steps may have up to 50 meV left. The size correction (after Kumagai and Oba) uses a static permittivity of 8 to 23 by axis. Of two sites it is on the one that is lowest at a charge of +3, by 0.06 eV in PBEsol. Its other charges were started only there, and on another site its levels may differ.", "Aligned by the mean electrostatic potential, HSE06's valence-band top lies 0.49 eV below r²SCAN's, and its conduction-band bottom 0.18 eV above r²SCAN's, whose gap is 2.99 eV with the supercell's settings. These values leave out spin–orbit coupling, which narrows the ground state's gap by 0.12 eV. Unless it is said below, a deep level stays put while those edges move, so its depth changes by that edge's shift.", "It isn't known whether the defect can turn negative.", "At a charge of +3, it has 6 O at 2.10 to 2.26 Å, where Ca had 6 O at 2.30 to 2.71 Å (of which 1 O is now 3.35 Å away). At a charge of +1, it has 6 O at 2.20 to 2.70 Å, where Ca had 6 O at 2.30 to 2.71 Å.", "The following capture's numbers are only for information, and aren't settled, since the energy of one of its two charges isn't. At a charge of +3 the defect can capture an electron from the conduction-band bottom, which frees 2.94 eV. The atoms then move, by 3.6 amu^½ Å in mass-weighted distance, and give 1.11 eV to phonons, so the emission peaks at 1.83 eV. Of that relaxation, 0.26 eV is the correction for the cell's size, mostly for the ions' polarisation beyond it. The motion and its forces are only those within the cell. By the forces that set off that motion, the phonons' mean energy is 61 meV, and so the Huang–Rhys factor is 18. That makes the band 0.62 eV wide at half its height in the cold, and 0.68 eV at 300 K. The two states' parabolas cross 0.75 eV up, which is the classical barrier to capture without light. Any error in HSE06's gap passes into these energies. This capture is at the level (+3/+2), 0.73 eV above the valence-band top and 2.94 eV below the conduction-band bottom. That isn't among the levels above, since the state at a charge of +2 misses being stable by 0.08 eV where it comes nearest. In that state, with one unpaired electron and 83% of the atoms' spin on five O and one Bi, it has 6 O at 2.19 to 2.62 Å, where Ca had 6 O at 2.30 to 2.71 Å (of which 1 O is now 3.06 Å away).", "These further numbers aren't settled. With a calculated band mass of 0.87 free-electron masses, a hydrogen-like model would bind the electron at a charge of 0 by roughly 0.057 eV.", "At a charge of +3, but for the move of the valence-band top to HSE06's, holes are bound hardly more deeply than in the perfect crystal, if at all, and may lie on the host. So that charge isn't counted. Whether a charge more positive than +1 is stable isn't known, since that turns on an energy that this method can't give. No charge more negative than +1 was calculated. The defect may rearrange again to take more carriers, so which of those are stable isn't known.", "These numbers aren't settled, and are only for information. With the Fermi level at the valence-band top, the formation energy came out at −3.59 eV at a charge of +3, −2.87 eV at +2 and 1.30 eV or less at 0. A bound isn't a run's energy, but that of the next charge with a weakly bound carrier added. Counted from the valence-band top, the runs put the level (+3/+1) at 0.64 eV.", "O₂ is taken as no richer than at 1000 K and 1 bar, and all else is at 0 K. With the Fermi level less than 2.31 eV above the valence-band top its energy is below zero, so it would form until it had pushed the Fermi level back.", "The remaining notes are on the crystal's structure and ground state.", "Learned potentials relaxed some other structures of this formula and put them higher, and DFT didn't calculate them, so one may still be lower.", "The ground state's band edges weren't searched for again with spin–orbit coupling, so its gap with that may be too wide.", "Without spin–orbit coupling, a wide gap in r²SCAN of an oxide of Bi is typically within about 10% of the measured edge of absorption."]}, "run_times": {"this_property": ["Our DFT code, r²SCAN single point (56 atoms, 12 k-points): 10 s on 16 vCPUs (AMD EPYC).", "Our DFT code, HSE06 single point with band energies (56 atoms, 9 k-points, bands at 1 k-point): 4.9 min on 32 vCPUs (AMD EPYC).", "Our DFT code, r²SCAN single point with band energies (56 atoms, 3×3×3 k-mesh, bands at 4 k-points): 23 s on 16 vCPUs (AMD EPYC).", "Our DFT code, r²SCAN DFPT Γ-point phonons, permittivity and Born charges with their ground state (56 atoms, 12 k-points, further k-points of its own for the field's response): 6.2 min on 16 vCPUs (AMD EPYC).", "pydefect, finite-size charge corrections, 15 runs: 2 to 3 s each on 4 vCPUs, summing to 34 s.", "Its runs, timed or not, include those on the perfect crystal, and any on an element, but not those behind its hull of competing phases."]}}